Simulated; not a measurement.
{"formula": "MnCu3", "space_group": "Pm-3m", "property": "core-level shift in X-ray photoemission", "of": {"line": "Cu 2p", "reference": "copper, in space group 225"}, "method": {"name": "r²SCAN without spin–orbit coupling, with a core electron lifted to the Fermi level on one atom in a supercell of 64 atoms, and the valence electrons relaxed (ΔSCF). Our own script subtracts the reference crystal's result", "program": "VASP 6.6.1", "known_error": "Our only tests on magnets were ten lines of Fe, Co, Ni, NiO, Co₃Sn₂S₂, CuBi₂O₄ and VN (to which r²SCAN gives moments), of which divalent Cu's lay 1.5 eV below the measured one, and the others from 0.7 below to 0.4 above, while in ionic oxides without moments most lines were about 1 eV too high."}, "notes": ["A positive shift is a higher binding energy than the reference's. The initial-state part is from the level's depth in the ground state, and the screening part is positive where the hole is screened less well than in the reference. Satellites, vibrations and surfaces are left out.", "The level's depth is from the crystal's own cell, and the screening part from two runs of the supercell with the same settings, with the hole and without. There the hole's atom is a species of its own, and the others may have softer PAW files.", "The reference was calculated at its measured structure.", "The remaining notes are on the crystal's structure and ground state.", "r²SCAN can give a metal moments that are too large, or that the real one lacks, and can choose the wrong order."], "caution": "The crystal's structure or ground state is in some doubt; see the notes after the results.", "structure": {"cell": {"a": 3.673}, "sites": [["Mn", "1a", 0, 0, 0], ["Cu", "3c", 0, 0.5, 0.5]], "relaxed_in": "r²SCAN", "starting_structure": "an ordered model of a disordered alloy, made by putting other elements into a structure from the Materials Project or the Crystallography Open Database and relaxing it with the learned potential PET-OMat"}, "values": {"binding_energy_from_the_fermi_level_eV": 932.92, "binding_energy_shift_eV": 0.22, "initial_state_part_eV": 0.34, "screening_part_eV": -0.12, "counted_from": "the Fermi level", "reference_counted_from": "the Fermi level"}, "ground_state": {"method": "r²SCAN", "program": "our DFT code", "energy_above_hull_meV_per_atom": 51, "magnetic_order": "antiferromagnetic"}, "notes_on_the_results": {"notes": ["The spins were started in the crystal's antiferromagnetic order. The reference, copper, is calculated with no moments allowed, so any shift includes what the moments themselves do.", "The remaining notes are on the crystal's structure and ground state.", "Another structure of this formula, one from the Materials Project in space group P6_3/mmc, lies 16 meV per atom below the crystal.", "In its magnetic order, a distortion strains the crystal by up to 1.4%, which is averaged out in the structure that is given."]}, "run_times": {"this_property": ["VASP, r²SCAN ground state with its core levels, 2 runs: 18 s (1 atom, 26×26×26 k-mesh) and 3.5 min (8 atoms, 968 k-points, spin-polarised) on 16 vCPUs (AMD EPYC).", "VASP, r²SCAN ΔSCF core-level binding energy from a ground state and a core-hole run, 2 runs: 3.9 min (27 atoms, 4×4×4 k-mesh) and 34 min (64 atoms, 3×3×3 k-mesh, spin-polarised) on 16 vCPUs (AMD EPYC).", "Together these used 11 vCPU-hours.", "Its runs, timed or not, include those on its reference."]}}